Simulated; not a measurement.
{"formula": "C11H12N4", "space_group": "P-1", "property": "orbital make-up of the electronic states", "method": {"name": "r²SCAN+rVV10, with Löwdin's projections of the states", "program": "our DFT code", "known_error": "In our tests on 61 crystals, our DFT code and VASP agreed within 0.05 eV on a centre and 1 point on a share nine times in ten, but another choice of orbitals often changes a share by 10 to 60% of itself, and typically moves a centre by 0.1 eV, or by 0.3 for an early metal's d and 0.7 for a metal's p."}, "notes": ["Our DFT code projects the states on free atoms' orbitals, made orthogonal by Löwdin's method, and our own script averages over energy, so counts and shares are approximate.", "A shell's centre is the mean energy of the middle 80% of its filled states, over all its element's atoms, and its marks are the means around their 10% and 90% points. Its count includes its share of the bonds, so a formally empty shell has one too.", "What a shell has below the lowest energy that is counted, as in the 2s bands of N, O and F, is left out, so its count can be short.", "Energies are from the valence-band top, and states are counted down to −12 eV. A shell may have gaps between its marks, so its centre is a mean and needn't be a level. Weight in a distant band can pull a mark far out, and the centre too.", "The shares of the highest filled and the lowest empty state are means over any states that are degenerate with them. Those within 0.3 eV can differ, since a flatter band nearby can outweigh that state.", "The rest of the states lies in shells that aren't named, such as most elements' outer s, or in no orbital, as between the atoms.", "The remaining notes are on the crystal's structure and ground state.", "In a crystal of molecules, the gap in r²SCAN+rVV10 was typically 35 to 45% narrower than by G₀W₀ in our tests."], "values": {"filled_shells": {"C 2p": {"electrons_per_atom": 2.7, "centre_eV": -5.41, "lower_mark_eV": -8.8, "upper_mark_eV": -2.1}, "H 1s": {"electrons_per_atom": 0.6, "centre_eV": -5.92, "lower_mark_eV": -9.2, "upper_mark_eV": -3.9}, "N 2p": {"electrons_per_atom": 3.2, "centre_eV": -4.58, "lower_mark_eV": -9.4, "upper_mark_eV": -0.4}}, "shares_within_0.3_eV_of_the_valence_band_top_percent": {"N 2p": 58, "C 2p": 37, "H 1s": 3, "the rest": 2}, "shares_within_0.3_eV_of_the_conduction_band_bottom_percent": {"C 2p": 69, "N 2p": 26, "H 1s": 1, "the rest": 4}, "shares_of_the_highest_filled_state_percent": {"N 2p": 59, "C 2p": 36, "H 1s": 3, "the rest": 2}, "shares_of_the_lowest_empty_state_percent": {"C 2p": 59, "N 2p": 36, "H 1s": 1, "the rest": 4}}, "structure": {"cell": {"a": 6.943, "b": 7.533, "c": 9.594, "alpha": 80.71, "beta": 85.61, "gamma": 85.59}, "sites": [["C", "2i", 0.1145, 0.242, 0.1387], ["C", "2i", 0.1506, 0.2934, -0.0071], ["C", "2i", 0.1525, 0.065, 0.2009], ["C", "2i", 0.2004, 0.5301, 0.5941], ["C", "2i", 0.2243, 0.1677, 0.9095], ["C", "2i", 0.2285, 0.937, 0.1177], ["C", "2i", 0.2648, 0.9886, 0.9708], ["C", "2i", 0.2768, 0.7507, 0.1771], ["C", "2i", 0.286, 0.4381, 0.4748], ["C", "2i", 0.3494, 0.2428, 0.5085], ["C", "2i", 0.3475, 0.8554, 0.8886], ["H", "2i", 0.0598, 0.3415, 0.2042], ["H", "2i", 0.0809, 0.4544, 0.6488], ["H", "2i", 0.1247, 0.4327, 0.9449], ["H", "2i", 0.1262, 0.0232, 0.3137], ["H", "2i", 0.1483, 0.6682, 0.5563], ["H", "2i", 0.2288, 0.166, 0.5605], ["H", "2i", 0.2532, 0.2067, 0.7966], ["H", "2i", 0.3095, 0.5307, 0.6707], ["H", "2i", 0.3783, 0.8904, 0.7753], ["H", "2i", 0.4003, 0.1899, 0.412], ["H", "2i", 0.4051, 0.5142, 0.1216], ["H", "2i", 0.4666, 0.2229, 0.5811], ["N", "2i", 0.2479, 0.6922, 0.3127], ["N", "2i", 0.3089, 0.5113, 0.3441], ["N", "2i", 0.3557, 0.6422, 0.0827], ["N", "2i", 0.3936, 0.6902, 0.9426]], "relaxed_in": "r²SCAN+rVV10", "starting_structure": "a measured one from the Crystallography Open Database"}, "ground_state": {"method": "r²SCAN+rVV10", "program": "our DFT code", "energy_above_hull_meV_per_atom": 234, "magnetic_order": "none"}, "notes_on_the_results": {"notes": ["The remaining notes are on the crystal's structure and ground state.", "Its volume ends 8% smaller than in the measured structure from which it began. The calculation leaves out thermal and zero-point expansion."]}, "run_times": {"this_property": ["Our DFT code, r²SCAN+rVV10 single point with density of states (54 atoms, 48 k-points, 384-point k-mesh for the density of states): 1.7 min on 16 vCPUs (AMD EPYC)."]}}